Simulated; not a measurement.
{"formula": "B6O", "space_group": "R-3m", "property": "Bader charges", "method": {"name": "r²SCAN, with Bader's analysis of the density", "program": "our DFT code", "known_error": "In our tests on over 100 crystals, our DFT code's and VASP's mean charges of an element differed by 0.01 e in the median, and by about 0.3 e at most, in perchlorates, where our DFT code's match a calculation with all the electrons."}, "notes": ["Sites are numbered by element in the order of the structure's list, and are given only where an element's atoms differ by 0.05 e or more.", "A Bader charge is not an oxidation state: in a salt it's usually smaller, and in an alloy it also counts how the atoms share the space.", "Our own script averages the atoms' charges, and gives any maximum of the density on a bond between two like atoms of a non-metal or metalloid to those atoms.", "The remaining notes are on the crystal's structure and ground state.", "The gap in r²SCAN is typically 20 to 30% too narrow, by our tests."], "values": {"mean_charges_e": {"B": 0.28, "O": -1.66}, "charges_of_unlike_sites_e": {"B1": 0.1, "B2": 0.45}, "mean_basin_volumes_Å3": {"B": 6.6, "O": 11.5}}, "structure": {"cell": {"a": 5.372, "c": 12.28}, "sites": [["B", "18h", 0.1104, 0.8896, 0.3875], ["B", "18h", 0.1581, 0.8419, 0.1404], ["O", "6c", 0, 0, 0.122]], "relaxed_in": "r²SCAN", "starting_structure": "a measured one from the Crystallography Open Database"}, "ground_state": {"method": "r²SCAN", "program": "our DFT code", "energy_above_hull_meV_per_atom": 0, "magnetic_order": "none"}, "run_times": {"this_property": ["Our DFT code, r²SCAN single point with Bader charges (14 atoms, 432 k-points): 11 s on 4 vCPUs (AMD EPYC)."]}}